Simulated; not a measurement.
{"formula": "ZnGa2Te4", "space_group": "I-4", "property": "point defect", "of": {"defect": "Ga on Zn's site"}, "method": {"name": "HSE06 supercell at one k-point, with the atoms held where r²SCAN+rVV10 left them after a search in PBEsol, and corrected for its size", "program": "VASP 6.6.1, with our DFT code for the band gap and the permittivities, and pydefect 0.10.1 for the correction"}, "notes": ["Charges from +1 to −1 were calculated, in a supercell of 56 atoms whose images lie 11.9 Å apart. There, at one mean-value k-point, away from Γ, VASP relaxed eleven defect structures with PBEsol, and then, with r²SCAN+rVV10, the best at each charge that the defect held. A relaxation stops, often at its first step in the second functional, once it is predicted to gain under 4 meV more in the first or 8 meV in the second, and that gain is counted. One that runs out of steps may have up to 50 meV left. The size correction (after Kumagai and Oba) uses a static permittivity of 11.4 to 11.9 by axis.", "Only the nearest neighbours are listed, so longer bonds may be left out.", "The remaining notes are on the crystal's structure and ground state.", "The gap in r²SCAN+rVV10 is typically 20 to 30% too narrow, by our tests.", "With spin–orbit coupling a gap in r²SCAN+rVV10 is usually too narrow, so it needn't be nearer the real one than the gap without."], "values": {"host_band_gap_eV": 1.8, "stable_charges": [1, -1], "further_charges_may_be_stable": true, "transition_levels": [{"charges": "+1/-1", "above_valence_band_eV": 1.62, "below_conduction_band_eV": 0.18}]}, "structure": {"cell": {"a": 5.971, "c": 11.811}, "sites": [["Zn", "2a", 0, 0, 0], ["Ga", "2b", 0, 0, 0.5], ["Ga", "2c", 0, 0.5, 0.25], ["Te", "8g", 0.2327, 0.2645, 0.6335]], "relaxed_in": "r²SCAN+rVV10", "starting_structure": "a calculated one from the Materials Project"}, "ground_state": {"method": "r²SCAN+rVV10", "program": "our DFT code", "energy_above_hull_meV_per_atom": 0, "magnetic_order": "none"}, "notes_on_the_results": {"notes": ["VASP then ran HSE06 on three of the defect's structures and on the perfect cell, with the atoms held. Those are the states that were stable in r²SCAN or might become so, and the hybrid hasn't tested any other charge. The valence-band top is the perfect cell's highest level, moved by r²SCAN's step from its k-point to the true top, and the gap of 1.8 eV is HSE06's by our DFT code. These values leave out spin–orbit coupling, which narrows the ground state's gap by 0.27 eV.", "As the Fermi level rises through the gap, the defect's charge goes from +1 to −1. (+1/−1) lies 1.62 eV above the valence-band top and 0.18 eV below the conduction-band bottom. It takes more than one electron at once, but there the charge 0 lies 0.00 eV higher, so near that a negative U isn't shown.", "Counting from the valence-band top, the study from r²SCAN+rVV10's energies, in the same gap, has (+1/−1) at 1.52 eV.", "At a charge of +1, it has 4 Te at 2.66 Å, where Zn had 4 Te at 2.65 Å. At a charge of −1, it has 4 Te at 2.83 to 2.94 Å, where Zn had 4 Te at 2.65 Å, and lies 0.6 Å off the site."], "on_the_method": {"known_error": "This sort of defect wasn't checked systematically, but donors' levels deeper than 0.1 eV were 0.3 eV from measured ones on average, and anion vacancies' 0.5 eV."}}, "run_times": {"this_property": ["Our DFT code, r²SCAN single point, 2 runs (7 atoms): 6 s (4×4×4 k-mesh) and 13 s (200 k-points) on 4 vCPUs.", "Our DFT code, r²SCAN single point with band energies, 2 runs (7 atoms, 4×4×4 k-mesh): 8 s (bands at 27 k-points) and 18 s (bands at 62 k-points) on 4 vCPUs.", "Our DFT code, HSE06 single point with band energies (7 atoms, 75 k-points, bands at 4 k-points): 1.8 min on 16 vCPUs (AMD EPYC).", "Our DFT code, r²SCAN single point with band energies (7 atoms, 5×5×5 k-mesh, bands at 4 k-points): 9 s on 4 vCPUs (AMD EPYC).", "Our DFT code, r²SCAN DFPT Γ-point phonons, permittivity and Born charges with their ground state (7 atoms, 75 k-points, 7×7×7 k-mesh for the density and further k-points of its own for the field's response): 65 s on 16 vCPUs (AMD EPYC).", "pydefect, finite-size charge corrections, 15 runs: 2 to 3 s each on 4 vCPUs, summing to 31 s.", "Its runs, timed or not, include those on the perfect crystal, and the semilocal search for the defect's structures."]}}